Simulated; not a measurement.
{"formula": "Ag3Zn3Ga2", "space_group": "C2/m", "property": "optical response and colour of a metal", "method": {"name": "r²SCAN", "program": "dft", "known_error": "In our tests on 21 metals, its reflectance near 633 nm missed the measured one by 4 percentage points in the median, but by 19 to 28 in copper, TiN and AuAl₂, and in an earlier test by 38 in VN."}, "notes": ["The spectrum is that of independent particles, without local fields or spin–orbit coupling. The free electrons' damping isn't calculated, but taken as 0.1 eV. The transitions between bands are smeared by 0.1 eV, and their lifetimes, which would smooth peaks and dips, are left out.", "A reflectance is a flat surface's at normal incidence, and the colour is that of its mirror reflection in daylight. They and ε are means over polarisations. The film is free-standing and has that mean ε, and the sunlight is AM1.5G. The sphere is far smaller than the wavelength, and a value for a range is a mean over photon energy.", "r²SCAN puts the filled d bands of Ag too high, so any transitions from them begin too low, in a true metal by some tenths of an eV.", "The lowest plasmon is taken as the first energy at which ε₁ rises through zero with an ε₂ under 2, or under 5 if that zero is sharp. The strongest peak of energy loss can lie far higher. Over 8 eV ε₁ often grazes zero, so the plasmon can be many eV wide, and another zero could have counted. Its energy hasn't been tested against measurement."], "values": {"unscreened_plasma_energy_of_free_electrons_eV": 6.28, "least_unscreened_plasma_energy_over_polarisations_eV": 5.68, "polarisation_of_plasmon_and_onset": "in the direction in which the crystal conducts best", "lowest_plasmon_eV": 11.36, "interband_onset_eV": null, "reflectance_percent": {"450 nm": 77, "550 nm": 75, "633 nm": 75, "650 nm": 76}, "permittivity_at_633_nm": {"ε1": -21, "ε2": 25}, "interband_ε2": {"0.5 eV": 142, "0.75 eV": 99, "1 eV": 66, "1.25 eV": 47, "1.5 eV": 35, "2 eV": 24, "3 eV": 10, "5 eV": 2.5}, "plasmonic_quality_−ε1/ε2_at_633_nm": 0.87, "colour_CIELAB": {"L*": 89, "a*": 1, "b*": -2, "C*": 2}, "sunlight_absorbed_by_an_opaque_piece_percent": 22, "daylight_through_a_10_nm_film_percent": 15, "width_of_hyperbolic_range_eV": 0.0, "absorption_of_a_small_sphere_in_water_um2_per_um3": {"400 to 700 nm": 8.3, "700 to 1350 nm": 2.3}, "mean_interband_ε2_from_800_to_2500_nm": 73}, "structure": {"cell": {"a": 12.055, "b": 4.656, "c": 5.05, "beta": 113.09}, "sites": [["Ag", "2a", 0, 0, 0], ["Ag", "4i", 0.1296, 0, 0.5935], ["Zn", "2d", 0, 0.5, 0.5], ["Zn", "4i", 0.3786, 0, 0.8312], ["Ga", "4i", 0.2489, 0, 0.1858]], "relaxed_in": "r²SCAN", "starting_structure": "a calculated one from the Alexandria database"}, "ground_state": {"method": "r²SCAN", "program": "dft", "energy_above_hull_meV_per_atom": 87, "magnetic_order": "none"}, "notes_on_the_results": {"notes": ["The free electrons' plasma energy is 6.28 eV (6.6 along b, 6.5 at 17° from a and 5.7 at 40° from c). The plasmon is given for light polarised in the direction in which the crystal conducts best. With the transitions between bands, the lowest plasmon lies at 11.36 eV, where that polarisation's ε₁ rises through zero and ε₂, with the free electrons' part, is 1.1.", "For light polarised in the direction in which the crystal conducts best, the ε₂ of the transitions between bands is already over 1 at 0.3 eV, the lowest energy that is looked at, so no onset is given. A clear window, in which it stays under 1 just above the plasmon, is looked for only where the plasmon lies under 5 eV.", "At 633 nm, by axis, ε is −28 + 19i along b, −28 + 27i at 8° from c and −8.5 + 28i nearly perpendicular to the bc plane. Depending on the polarisation, the reflectance runs from 65 to 82%, a contrast of 17 points.", "The absorption of a small sphere of it in water has no strong, clear peak between 0.5 and 5 eV, but rises to 203 μm² per μm³ by 5 eV. The sphere's plasmon needs ε₁ near −3.5 and a small ε₂."]}, "run_times": {"this_property": ["r²SCAN single point with independent-particle optics (8 atoms, 480 k-points, 240-point k-mesh for the optics, 102 bands, k·p interpolation between the k-points): 84 s on 4 vCPUs (AMD EPYC)."]}}